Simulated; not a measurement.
{"fragment": "C2", "formula": "C2", "face": "Ru(0001)", "about": "Part of a network of reactions for the thermal atomic layer deposition of Ru on itself. The slab was cut from the crystal at rev-vdW-DF2's lattice (a = 2.711, c = 4.276 Å), and is 6.4 Å thick, with its lowest 50% of atoms held. In rev-vdW-DF2's tests of this slab with Cl, CO and an adatom, a finer k-mesh than the energies' moved an energy of adsorption by up to 0.01 eV (0.5%), a wider cell (where the site was the same) by 0.01 eV (0.6%), and more held layers by 0.07 eV (3.3%), where the percentages are of those energies' mean size.", "method": "Plane-wave PAW DFT. rev-vdW-DF2 made the structures and vibrations, from starts that learned potentials proposed, and r²SCAN+rVV10, optB88-vdW and RPBE are single points on those structures. optB88-vdW is close kin to rev-vdW-DF2, so their agreement shows little, and RPBE has no dispersion, so it binds large fragments too weakly. A star marks what is adsorbed. Each fragment is alone in its cell on a clean face, where a film that grows is crowded and rough. Energies are electronic, with no zero-point energy unless they say so. The slab is Ru64, with its lowest 32 atoms held, in a cell of 1.02 nm² by 20 Å, with a dipole correction. Its k-mesh is 2×2 shifted for structures and 3×3 shifted for energies, which are extrapolated from a Gaussian smearing of 0.2 eV. Each energy had a search for lower electronic states. rev-vdW-DF2's also tested for a magnet, and the other methods have spin only where it found one. Free molecules and solids were relaxed in rev-vdW-DF2 too, in cells and meshes of their own, and each method has one cutoff for them and the slab. Atoms count as bonded within 1.22 times the sum of their covalent radii plus 0.1 Å, and hollows of different stacking aren't told apart. Wavenumbers are with the slab held still, so by the reduced mass the stretch of a bond to one of its atoms is too low, by up to about half where that atom is much the lighter.", "search": "The learned potential PET-MAD relaxed 40 starts, which were made by docking it at random sites. It then tried 16 changes to the lowest. Another learned potential relaxed 48 more starts. DFT relaxed 1 of the proposed structures.", "known_errors": ["Against 9 binding energies of H, O and small molecules on Ru, Rh and Ir, derived from measurements, the mean absolute error was 0.33 eV (29% of the mean size) in rev-vdW-DF2, 0.49 (43%) in r²SCAN+rVV10, 0.33 (29%) in optB88-vdW and 0.29 (25%) in RPBE. In rev-vdW-DF2, all of them were too strong. RPBE's error is mostly that of NH₃ and two alkanes, which it binds too weakly or not at all. In rev-vdW-DF2, 7 differences between them of over 0.2 eV (0.61 on average) were 25% off, and 100% had the right sign. So rev-vdW-DF2 missed our pass mark (0.2 eV and 25%, with differences under 50% off and 85% right in sign). Trends between faces are barely tested. No measured case had a halogen, a precursor or a large ligand, or was on Mo or a compound.", "No measured case had B, Si, P, a bare cluster or a C–C scission, and the error in an energy of formation grows with each atom.", "A random 75 early fragments were searched again, about three times as hard and from another seed. In rev-vdW-DF2 that found a state over 0.1 eV lower (3% of a mean formation energy) in 6 of them, by at most 0.8 eV. The larger ones among them had had about 50 to 65 starts on PET-MAD, where later ones have 112."], "formation_energy_eV": {"reaction": "2 CH4(g) → C2* + 4 H2(g)", "rev-vdW-DF2": 2.94, "r²SCAN+rVV10": 3.14, "optB88-vdW": 3.04, "RPBE": 3.6, "range": "0.66 eV, 21% of their mean size (0.20 eV without RPBE)", "signs": "agree"}, "formation_energy_per_atom_eV": {"rev-vdW-DF2": 1.47, "r²SCAN+rVV10": 1.57, "optB88-vdW": 1.52, "RPBE": 1.8}, "in_rev-vdW-DF2": {"bonded": "C to 3 Ru (×2)", "bonds_to_the_slab_Å": {"C1–Ru(s)": [2.04, 2.12, 2.12], "C2–Ru(s)": [2.02, 2.11, 2.12]}, "own_bonds_Å": {"C1–C2": 1.38}, "bader_charge_e": -0.96, "bader_charges_e": {"C1": -0.46, "C2": -0.49}, "work_function_eV": {"clean": 5.3, "with_it": 5.42}, "d_band_centre_of_the_bonded_atoms_when_clean_eV": -1.46, "largest_move_of_a_slab_atom_Å": 0.18, "wavenumbers_cm-1": "354 386 391 417 498 1224", "structure_Å": "C1 0.00 0.00 1.37; C2 0.01 1.38 1.30; Ru(s) 0.00 -1.62 0.13; Ru(s) -1.52 0.63 0.04; Ru(s) 1.53 0.63 0.04; Ru(s) 0.00 3.02 0.12"}, "run_times": ["a search for a fragment's poses with the learned potential PET-MAD (66 atoms): 89 s on 16 vCPUs (AMD EPYC).", "relaxations with a learned potential, and not DFT (66 atoms): 3 s on one shared H100.", "rev-vdW-DF2 relaxation of a slab, 2 runs (64 to 66 atoms): 29 to 34 s each on 16 vCPUs (AMD EPYC).", "rev-vdW-DF2 single point on a slab, with a search for lower electronic states, 3 runs (64 to 66 atoms): 18 to 284 s each on 16 vCPUs (AMD EPYC).", "r²SCAN+rVV10 single point on a slab, with a search for lower electronic states, 2 runs (64 to 66 atoms): 81 to 89 s each on 16 vCPUs (AMD EPYC).", "optB88-vdW single point on a slab, with a search for lower electronic states, 2 runs (64 to 66 atoms): 27 to 49 s each on 16 vCPUs (AMD EPYC).", "RPBE single point on a slab, with a search for lower electronic states, 2 runs (64 to 66 atoms): 25 to 27 s each on 16 vCPUs (AMD EPYC).", "rev-vdW-DF2 force constants of an adsorbate by finite differences in the DFT code (66 atoms): 121 s on 16 vCPUs (AMD EPYC)."]}